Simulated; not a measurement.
{"formula": "SiTe", "space_group": "Cmc2_1", "property": "lattice thermal conductivity", "of": {"temperature_K": 600}, "method": {"name": "the phonons' Boltzmann equation with three-phonon, four-phonon and isotope scattering, and wave-like tunnelling between branches, on forces from r²SCAN+rVV10", "program": "The DFT code, phono3py 4.13 and FourPhonon 1.3, with our own scripts for the force constants", "known_error": "In our test of r²SCAN+rVV10 near 300 K on 14 crystals of layers or chains, and none of molecules, it was typically a factor of 1.4 from the measured value, and mostly too high."}, "notes": ["The conductivity is a mean over directions, for the perfect lattice as it is at 0 K, whether or not that survives to this temperature.", "The force constants were fitted to the forces in 192 randomly displaced supercells, with Born charges found by perturbation theory with r²SCAN.", "Across weak bonds the value is the least sure: in three layered crystals, other random supercells moved it by 11 to 24%, and the ratio of the best direction to the worst by up to 37%.", "The strongest bonds set the cubic forces' share, which says little of a loosely held atom.", "The carriers' medians are weighted by the heat that each mode carries, and that of the free path needn't be the product of the other two. These medians follow whichever modes still carry the heat, so more scattering can raise them.", "The carriers' speed along a direction is only its part that way, and the figures that name no direction are of the mean.", "Branches are counted from the lowest at each wavevector.", "The phonons' mesh has 3,610 wavevectors, and a listed mode's share of the heat is that of all its equivalent wavevectors together. The modes nearest Γ also stand for the longer waves that the mesh misses, so their shares, and those of the lowest frequencies, depend on the mesh. The four-phonon rates are sampled at random, so the lifetime and share of a mode that is scattered mostly that way can be far off.", "Tunnelling between branches is in the conductivity, and is left out of the shares of the heat and of the medians.", "The grains' walls are taken to scatter every phonon. The values by axis within one grain include tunnelling.", "Wavevectors q are in the reciprocal axes of the conventional cell. After ≡ comes the shortest equivalent one.", "The values leave out spin–orbit coupling.", "The remaining notes are on the crystal's structure and ground state.", "Without spin–orbit coupling, a narrow gap in r²SCAN+rVV10 of a compound of Sb, Te, Hg or Tl can be too wide as well as too narrow."], "structure": {"cell": {"a": 3.839, "b": 14.69, "c": 4.066}, "sites": [["Si", "4a", 0, 0.0414, 0], ["Te", "4a", 0, 0.3496, 0.3936]], "relaxed_in": "r²SCAN+rVV10", "starting_structure": "a calculated one from the Alexandria database"}, "values": {"conductivity_W_per_m_K": 4.3, "conductivity_by_axis_W_per_m_K": {"a": 5.8, "b": 0.69, "c": 6.3}, "isotopically_pure_conductivity_W_per_m_K": 4.3, "conductivity_in_100_nm_grains_W_per_m_K": 3.4, "conductivity_by_axis_within_one_100_nm_grain_W_per_m_K": {"a": 4.3, "b": 0.44, "c": 5.4}, "frequency_below_which_heat_is_carried_in_100_nm_grains_cm-1": {"50%": 68, "90%": 255}, "percent_of_heat_by_the_lowest_three_branches_in_100_nm_grains": 52, "lattice_thermal_diffusivity_mm2_per_s": 3.0, "isochoric_heat_capacity_MJ_per_m3_K": 1.4, "heat_carriers": {"median_free_path_nm": 11, "median_speed_km_per_s": 2.1, "median_lifetime_ps": 6.6, "percent_of_heat_capacity_that_carries_half_the_heat": 7.7}, "heat_carriers_along_the_best_direction": {"median_speed_km_per_s": 1.9, "median_lifetime_ps": 4.7, "percent_of_heat_capacity_that_carries_half_the_heat": 6.5}, "heat_carriers_along_the_worst_direction": {"median_speed_km_per_s": 1.2, "median_lifetime_ps": 21, "percent_of_heat_capacity_that_carries_half_the_heat": 0.17}, "frequency_below_which_heat_is_carried_cm-1": {"50%": 59, "90%": 227}, "percent_of_heat_by_frequency_cm-1": {"0 to 50": 42, "50 to 100": 33, "100 to 150": 5, "150 to 200": 7, "200 to 250": 5, "250 to 300": 3, "300 to 350": 2, "over 350": 4}, "percent_of_heat_by_branch": {"1": 16, "2": 19, "3": 25, "4": 9, "5": 6, "6": 4, "7 to 12": 21}, "modes_that_carry_the_most_heat": [{"branch": 3, "at": "q = (1/19, 0, 1/19)", "equivalent_wavevectors": 4, "frequency_cm-1": 24, "speed_km_per_s": 4.3, "lifetime_ps": 67, "percent_of_heat": 2.0}, {"branch": 3, "at": "q = (1/19, 0, 0)", "equivalent_wavevectors": 2, "frequency_cm-1": 23, "speed_km_per_s": 4.8, "lifetime_ps": 84, "percent_of_heat": 1.9}, {"branch": 3, "at": "q = (1/19, 1/5, 1/19)", "equivalent_wavevectors": 8, "frequency_cm-1": 27, "speed_km_per_s": 4.1, "lifetime_ps": 26, "percent_of_heat": 1.2}, {"branch": 3, "at": "q = (2/19, 1/5, 1/19)", "equivalent_wavevectors": 8, "frequency_cm-1": 46, "speed_km_per_s": 4.1, "lifetime_ps": 20, "percent_of_heat": 0.8}, {"branch": 3, "at": "q = (1/19, 1/5, 0)", "equivalent_wavevectors": 4, "frequency_cm-1": 26, "speed_km_per_s": 4.4, "lifetime_ps": 26, "percent_of_heat": 0.8}, {"branch": 3, "at": "q = (2/19, 0, 1/19)", "equivalent_wavevectors": 4, "frequency_cm-1": 44, "speed_km_per_s": 4.3, "lifetime_ps": 34, "percent_of_heat": 0.8}, {"branch": 2, "at": "q = (1/19, 1/5, 1/19)", "equivalent_wavevectors": 8, "frequency_cm-1": 21, "speed_km_per_s": 3.4, "lifetime_ps": 21, "percent_of_heat": 0.7}, {"branch": 3, "at": "q = (0, 1/5, 0)", "equivalent_wavevectors": 2, "frequency_cm-1": 12, "speed_km_per_s": 2.4, "lifetime_ps": 110, "percent_of_heat": 0.6}], "heat_capacity_weighted_anharmonic_linewidth_percent_of_frequency": 1.8, "cubic_forces_at_classical_thermal_displacements_percent_of_harmonic": 23, "four_phonon_percent_of_heat_carrying_phonons_scattering": 19, "tunnelling_percent_of_conductivity": 1}, "ground_state": {"method": "r²SCAN+rVV10", "program": "dft", "energy_above_hull_meV_per_atom": 58, "magnetic_order": "none"}, "notes_on_the_results": {"notes": ["The conductivity would be 32% higher without four-phonon scattering, and 7% lower in the relaxation-time approximation.", "Our own correction for the longest sound waves, which phono3py's mesh samples poorly, gives 5% of the conductivity.", "By the fitted force constants, the lowest optical mode at Γ is 57 cm⁻¹, moving the atoms mostly along c, with 99% of its kinetic energy on Te; and the lowest mode of the waves that double the cell, at the zone-boundary point q = (1, 0, 0) ≡ (0, 1, 0), is 24 cm⁻¹, moving the atoms mostly along c, with 74% of its kinetic energy on Te and 26% on Si. Under 40 cm⁻¹ the fit can be off by tens of cm⁻¹, and can hide a weak instability. A mode can be low because its atoms are heavy, so these shares needn't show which atom is held most loosely.", "A separate calculation of its harmonic spectrum, by frozen waves, found no imaginary mode at its own wavevectors.", "The remaining notes are on the crystal's structure and ground state.", "The crystal's relaxation began in space group P2_1 with 4 atoms in the primitive cell, and ended within 0.03 Å of the higher symmetry of space group Cmc2_1."]}, "run_times": {"this_property": ["Drawing of randomly displaced supercells: 1 s on 4 vCPUs (AMD EPYC).", "r²SCAN+rVV10 single point, 78 runs: from 7 s (20 atoms, 18 k-points) to 20 s (32 atoms, 18 k-points) on 16 vCPUs, summing to 13 min.", "r²SCAN+rVV10 single point, 118 runs: from 9 s (16 atoms, 2×2×2 k-mesh) to 26 s (32 atoms, 6 k-points) on 4 vCPUs (AMD EPYC), summing to 31 min.", "r²SCAN DFPT permittivity and Born charges with their ground state (4 atoms, 336 k-points, further k-points of its own for the field's response): 28 s on 16 vCPUs (AMD EPYC).", "phono3py and FourPhonon, phonon Boltzmann transport with three-phonon scattering and randomly sampled four-phonon processes, after a fit of force constants to given forces (4 atoms, 3,610 three-phonon q-points): 5.0 min on 16 vCPUs (Intel Xeon).", "Together these used 7.1 vCPU-hours."]}}